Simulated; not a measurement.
{"formula": "PdF4", "space_group": "Fdd2", "property": "point defect", "of": {"defect": "O on F's site", "site": ["F", "16b", 0.1144, 0.0915, 0.2589]}, "method": {"name": "HSE06 supercell at one k-point, with the atoms held where r²SCAN left them after a search in PBEsol, and corrected for its size", "program": "VASP 6.6.1, with our DFT code for the band gap and the permittivities, and pydefect 0.10.1 for the correction"}, "notes": ["Charges from +1 to −1 were calculated, in a supercell of 80 atoms whose images lie 10.8 Å apart. There, at one mean-value k-point, away from Γ, VASP relaxed nine defect structures with PBEsol, and then, with r²SCAN, the best at each charge that the defect held. A relaxation stops, often at its first step in the second functional, once it is predicted to gain under 4 meV more in the first or 8 meV in the second, and that gain is counted. One that runs out of steps may have up to 50 meV left. The size correction (after Kumagai and Oba) uses a static permittivity of 3.6 to 5.6 by axis. Of two sites it is on the one that is lowest at a charge of −1, by 1.02 eV in PBEsol. Its other charges were started only there, and on another site its levels may differ.", "The remaining notes are on the crystal's structure and ground state.", "In our tests on compounds of Rh, Ir, Pd, Pt or Au with oxygen or a halogen, the gap in r²SCAN was typically 30 to 50% narrower than HSE06's, which may itself be too wide."], "caution": "Some of these results are doubtful; see the notes after them.", "values": {"stable_charges": null, "transition_levels": null}, "structure": {"cell": {"a": 9.16, "b": 9.426, "c": 5.794}, "sites": [["Pd", "8a", 0, 0, 0], ["F", "16b", 0.1132, 0.0895, 0.7807], ["F", "16b", 0.1144, 0.0915, 0.2589]], "relaxed_in": "r²SCAN", "starting_structure": "a measured one from the Crystallography Open Database"}, "ground_state": {"method": "r²SCAN", "program": "our DFT code", "energy_above_hull_meV_per_atom": 0, "magnetic_order": "none"}, "notes_on_the_results": {"notes": ["VASP then ran HSE06 on three of the defect's structures and on the perfect cell, with the atoms held. Those are the states that were stable in r²SCAN or might become so, and the hybrid hasn't tested any other charge. The valence-band top is the perfect cell's highest level, moved by r²SCAN's step from its k-point to the true top, and the gap of 3.0 eV is HSE06's by our DFT code.", "Its levels in HSE06 aren't settled, since not every run finished soundly.", "Counting from the valence-band top, the study from r²SCAN's energies, in the same gap, has (+1/0) at 0.53 eV; (0/−1) at 2.59 eV.", "These further numbers aren't settled. By HSE06's own states, at 0 and −1, (0/−1) lies 0.27 eV below the conduction-band bottom."], "on_the_method": {"known_error": "Only two deep acceptors' levels were checked, which were 0.06 and 0.13 eV deeper than measured."}}, "run_times": {"this_property": ["Our DFT code, r²SCAN single point (10 atoms, 72 k-points): 7 s on 4 vCPUs (AMD EPYC).", "Our DFT code, HSE06 single point with band energies (10 atoms, 5×5×5 k-mesh, bands at 3 k-points): 62 s on 16 vCPUs (AMD EPYC).", "Our DFT code, r²SCAN single point with band energies (10 atoms, 189 k-points, bands at 4 k-points): 12 s on 4 vCPUs (AMD EPYC).", "Our DFT code, r²SCAN DFPT Γ-point phonons, permittivity and Born charges with their ground state (10 atoms, 6×6×6 k-mesh, further k-points of its own for the field's response): 29 s on 16 vCPUs (AMD EPYC).", "pydefect, finite-size charge corrections, 10 runs: 2 s each on 4 vCPUs, summing to 20 s.", "Its runs, timed or not, include those on the perfect crystal, and the semilocal search for the defect's structures."]}}